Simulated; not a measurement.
{"series": "Guests put into the same voids of amorphous W₄N, in which only the guest changes", "guest": "Li", "host": "amorphous W₄N", "what": "One extra Li atom, put in turn into each cell's roomiest void and the roomiest that lies 4.5 Å or more from that, and the lowest way that was found out of the place in which it comes to rest. That can be the site of a host atom, which it has pushed away. These are single hops, often uphill or with neighbours moving too, and not a path across the film.", "method": "Plane-wave PAW DFT in our DFT code, in neutral cells at the host's own lattice, with a Gaussian smearing of 0.1 eV and no vibrational terms. r²SCAN relaxed the atoms to about 0.025 eV/Å, and ran climbing-image elastic bands to 0.06, at the one k-point (¼, ¼, ¼) and without the program's default test that a top has only one unstable direction. Its energies are single points with a search for lower electronic states, on a shifted 2×2×2 mesh, with a smooth cutoff centred on 510 eV, and are extrapolated to no smearing. PBEsol and RPBE have the same structures, scaled to the host's volume in that functional, with no relaxation or search of their own, so a very low barrier can come out negative. They start from r²SCAN's state, or for a foreign guest from V to Ni afresh, with a moment on it.", "search": "The learned potential PET-MAD-S 1.6 let the guest fall, up to six times, to any lower state that it found within 2 Å or behind a barrier under 0.3 eV. It then pulled it in up to 16 directions until it rested in a well 2 Å or more away, and relaxed up to six of those paths. r²SCAN ran up to four of the lowest. From r²SCAN's start, another learned potential then made bands to up to 32 points around the guest, and r²SCAN ran up to three of the lowest. Where r²SCAN met a lower start, both searches proposed again from there, for up to six rounds in all. r²SCAN's lowest band from the last start that moves the guest 1.8 Å or more is given, with any that ends in a well preferred. In 1 of the voids a like guest's result pointed to a much lower path or site, so its path, or its whole structure with this guest in its place, was tried too, with more rounds from any lower start. ", "definitions": "The solution energy is the cell's with the guest, less the host's and that of an atom of the guest's element. Where the host relaxed to a lower state once the guest was taken out, that state is the reference (host_settled_by_eV). The barrier is the path's top over its start, and the top over the element is the sum of those two. Any settling of the glass along the path counts in its top and end. An element's reference is its crystal, relaxed in each functional: body-centred cubic Li. A rate is (kT/h) exp(−barrier/kT), with that prefactor assumed, for a guest that is already at the start. It ignores the hop back, and so is no rate of diffusion. Neighbours lie within 0.45 Å of the sum of the two covalent radii. Charges and volumes are Bader's, and are null where the program warned of unstable basins at or beside the guest, and for Be, whose charges proved erratic. Moments are Hirshfeld's, and in a host that is otherwise no magnet a small one on the cell alone may be an artefact. atoms_near lists those within 3.6 Å of the guest, by their x, y and z from it in Å. band is at the one k-point, and gives each image's distance of the guest from its start in Å, and its energy in eV. Of the other bands, an unfinished one was usually stopped as too high, so its top is no saddle, and one to no well ends under 0.05 eV below its top. band's_warnings are the program's own codes. estimated_change_at_a_relaxed_volume_eV comes from the pressures and the bulk modulus, and isn't included in any value.", "lab_check": "This missed its check. It rests on three loose measurements of Cu's activation energy, with a mark of 25% on average. The last probably includes the energy of solution, and our mean top over the element is 58% under it. We found no value that we could use for amorphous Ta–N, Ta–Si–N, Ti–Si–N, W–N or a carbide. In 32 scored cases in metallic glasses the same barrier was on average 53% off, and too low in all. So these single hops' barriers and rates shouldn't be taken for those of long-range diffusion. No solution energy was checked.", "known_errors": "Sites differ, so in nitrides and carbides a case's mean solution energy has a standard error of about 0.24 eV (34% of its typical size), and its mean barrier one of 0.23 eV (18%). In other hosts those are 0.16 eV (26%) and 0.18 eV (16%). A missed path leaves a barrier too high, and a missed site leaves a solution energy too high and usually its barrier too low. A settling of the glass that no run exposed counts as binding, and leaves a solution energy too low. The later rounds of the search lowered the first round's top by over 0.1 eV in 161 of 791 voids. In 5% of hops the motion across the top is chiefly the host's, so the barrier of the guest's own step may differ. In 15 cases, a search twice as hard from another seed moved 90 solution energies by a mean of 0.24 eV (31% of their mean size): 22 down and 14 up by over 0.1 eV, and at worst by 2.0. It moved 88 barriers by a mean of 0.29 eV (22% of their mean size): 22 down and 24 up by over 0.1 eV, and at worst by 2.5. It moved those 15 cases' mean barriers by a mean of 0.16 eV (12% of their mean size). Going from the one k-point to the mesh moved 1309 barriers of voids and vacancies by a mean of 0.05 eV (5% of their mean size), and a 3×3×3 mesh then moved 16 voids' barriers by a mean of 0.02 eV (1% of their mean size). VASP's r²SCAN, on the same structures, differed from 23 barriers by a mean of 0.005 eV (0.5% of their mean size). The test of a top's order left 13 voids' barriers unchanged, 12 of them in metallic glasses. Three more, in trial cells of nitrides, gave no comparison, as the repeat found a lower start. No larger cell was tried.", "the_host": {"cells": "3 periodic cells with no surface, chosen from four or five for a low energy and no strong Bragg peak, though so small a cell can be partly ordered or demixed. Learned potentials quenched them from the melt (NEP89, under 1 GPa, at about 200 and 600 K/ps; PET-MAD-S 1.6 at about 1000 K/ps), with springs to keep hot anions from pairing. The learned PET-MAD-S 1.6 annealed each briefly and kept whichever of 550 or more local disturbances, swaps of unlike atoms among them, lowered it, and r²SCAN relaxed it to about zero stress. Such a glass can still settle further, and a deposited film can be more porous, less pure or crystalline.", "atoms_in_a_cell": {"N": 20, "W": 80}, "in_r²SCAN_without_spin": {"density_g_cm3": 17.42, "one_cell's_rough_bulk_modulus_GPa": 300, "states_at_the_Fermi_level_per_eV_and_atom": 0.53, "mean_Bader_charges_e": {"N": -1.56, "W": 0.39}}}, "over_the_voids": {"solution_energy_eV": {"count": 6, "mean": {"PBEsol": 0.12, "RPBE": 0.25}, "r²SCAN's_standard_error": 0.41, "methods'_agreement_beyond_0.05_eV": {"on_each_member's_sign": {"agree": 6, "disagree": 0}, "on_each_pair's_order": {"agree": 15, "disagree": 0}}}, "barrier_eV": {"count": 6, "mean": {"r²SCAN": 1.41, "PBEsol": 1.35, "RPBE": 1.26}, "r²SCAN's_range": [0.56], "r²SCAN's_standard_error": 0.27, "methods'_agreement_beyond_0.05_eV": {"on_each_member's_sign": {"agree": 6, "disagree": 0}, "on_each_pair's_order": {"agree": 14, "disagree": 1}}}, "top_over_the_element_eV": {"count": 6, "mean": {"r²SCAN": 1.57, "PBEsol": 1.46, "RPBE": 1.51}, "r²SCAN's_standard_error": 0.52, "methods'_agreement_beyond_0.05_eV": {"on_each_member's_sign": {"agree": 6, "disagree": 0}, "on_each_pair's_order": {"agree": 14, "disagree": 1}}}}, "voids": [{"cell": 1, "barrier_eV": {"PBEsol": 1.45, "RPBE": 1.47}, "top_over_the_element_eV": {"PBEsol": 2.27, "RPBE": 2.29}, "end_over_start_eV": {"PBEsol": 1.05, "RPBE": 1.09}, "log10_of_the_hop's_rate_per_s": {"100 °C": {"r²SCAN": -8.6, "PBEsol": -6.7, "RPBE": -7.0, "spread": 1.9}, "400 °C": {"r²SCAN": 1.2, "PBEsol": 2.3, "RPBE": 2.1, "spread": 1.1}}, "in_r²SCAN": {"start's_distance_from_the_void_Å": 0.7, "at_the_start": {"neighbours": {"N": {"count": 1, "shortest_Å": 1.75, "mean_Å": 1.75}, "W": {"count": 10, "shortest_Å": 2.37, "mean_Å": 2.67}}, "charge_e": 0.79, "volume_Å³": 2.4, "moment_μB": 0.0}, "host_atoms_displaced_over_1_Å_at_the_start": {}, "rise_in_the_cell's_pressure_on_insertion_GPa": 1.75, "estimated_change_at_a_relaxed_volume_eV": {"solution_energy": -0.05, "barrier": -0.01}, "at_the_top": {"neighbours": {"N": {"count": 1, "shortest_Å": 1.76, "mean_Å": 1.76}, "W": {"count": 9, "shortest_Å": 2.29, "mean_Å": 2.63}}, "charge_e": 0.78, "volume_Å³": 2.3, "moment_μB": 0.0}, "moving_most_across_the_top": "the guest", "at_the_end": {"neighbours": {"N": {"count": 1, "shortest_Å": 1.81, "mean_Å": 1.81}, "W": {"count": 8, "shortest_Å": 2.34, "mean_Å": 2.54}}, "charge_e": 0.78, "volume_Å³": 2.3, "moment_μB": 0.0}, "jump_Å": 2.22, "neighbours_left_behind": 6, "other_atoms_that_moved_over_1_Å": ["N 1.3", "W 1.3"], "band": [[0.0, 0.0], [0.3, 0.14], [0.5, 0.42], [0.8, 0.75], [1.0, 1.1], [1.5, 1.43], [2.0, 1.51], [2.2, 1.47], [2.2, 1.33], [2.2, 1.07]], "other_bands'_tops_eV": ["1.93", "2.03", "2.70 (unfinished)", "2.90 (unfinished)", "2.91 (unfinished)"], "moved_with_spin": false, "rise_in_the_cell's_pressure_from_start_to_top_GPa": 0.11}}, {"cell": 1, "doubts": ["Some of these results are doubtful; see the notes after them."], "solution_energy_eV": {"r²SCAN": 0.71, "PBEsol": 0.67, "RPBE": 0.75}, "barrier_eV": {"r²SCAN": 1.07, "PBEsol": 1.07, "RPBE": 0.83}, "top_over_the_element_eV": {"r²SCAN": 1.78, "PBEsol": 1.74}, "end_over_start_eV": {"r²SCAN": 0.51, "PBEsol": 0.49, "RPBE": 0.49}, "log10_of_the_hop's_rate_per_s": {"100 °C": {"r²SCAN": -1.5, "PBEsol": -1.5, "RPBE": 1.6, "spread": 3.1}, "400 °C": {"r²SCAN": 5.2, "PBEsol": 5.1, "RPBE": 6.9, "spread": 1.8}}, "in_r²SCAN": {"start's_distance_from_the_void_Å": 0.8, "at_the_start": {"neighbours": {"N": {"count": 2, "shortest_Å": 1.79, "mean_Å": 1.81}, "W": {"count": 9, "shortest_Å": 2.38, "mean_Å": 2.7}}, "charge_e": 0.81, "volume_Å³": 2.4, "moment_μB": 0.0}, "host_atoms_displaced_over_1_Å_at_the_start": {}, "rise_in_the_cell's_pressure_on_insertion_GPa": 1.7, "estimated_change_at_a_relaxed_volume_eV": {"solution_energy": -0.05, "barrier": -0.04}, "at_the_top": {"neighbours": {"N": {"count": 2, "shortest_Å": 1.87, "mean_Å": 1.89}, "W": {"count": 6, "shortest_Å": 2.33, "mean_Å": 2.51}}, "charge_e": 0.8, "volume_Å³": 2.5, "moment_μB": 0.0}, "moving_most_across_the_top": "the guest", "at_the_end": {"neighbours": {"N": {"count": 2, "shortest_Å": 1.75, "mean_Å": 1.98}, "W": {"count": 8, "shortest_Å": 2.31, "mean_Å": 2.53}}, "charge_e": 0.79, "volume_Å³": 2.3, "moment_μB": 0.0}, "jump_Å": 2.83, "neighbours_left_behind": 8, "other_atoms_that_moved_over_1_Å": [], "band": [[0.0, 0.0], [0.1, 0.2], [0.1, 0.19], [0.5, 0.58], [1.0], [1.6, 0.61], [2.5, -0.34], [2.7, -0.36], [2.7, 0.22], [2.8, 0.49]], "band's_warnings": ["neb_end_point"], "other_bands'_tops_eV": ["0.92", "1.38 (unfinished)", "2.64 (unfinished)"], "moved_with_spin": false, "rise_in_the_cell's_pressure_from_start_to_top_GPa": 0.68}, "notes_on_the_results": {"doubts": ["Between its ends the band dips 0.4 eV below both, so the barrier isn't that of leaving the lowest state on the way."]}}, {"cell": 2, "end_over_start_eV": {"PBEsol": 0.74, "RPBE": 0.65}, "log10_of_the_hop's_rate_per_s": {"100 °C": {"r²SCAN": -11.4, "PBEsol": -10.5, "RPBE": -8.5, "spread": 2.9}, "400 °C": {"r²SCAN": -0.3, "PBEsol": 0.2, "RPBE": 1.3, "spread": 1.6}}, "in_r²SCAN": {"start's_distance_from_the_void_Å": 0.1, "at_the_start": {"neighbours": {"N": {"count": 2, "shortest_Å": 1.8, "mean_Å": 1.89}, "W": {"count": 10, "shortest_Å": 2.31, "mean_Å": 2.7}}, "charge_e": 0.79, "volume_Å³": 2.3, "moment_μB": 0.0}, "host_atoms_displaced_over_1_Å_at_the_start": {}, "rise_in_the_cell's_pressure_on_insertion_GPa": 1.23, "estimated_change_at_a_relaxed_volume_eV": {"solution_energy": -0.03, "barrier": -0.05}, "at_the_top": {"neighbours": {"N": {"count": 1, "shortest_Å": 2.28, "mean_Å": 2.28}, "W": {"count": 8, "shortest_Å": 2.2, "mean_Å": 2.59}}, "charge_e": 0.78, "volume_Å³": 2.5, "moment_μB": 0.0, "atoms_near": "W 1.98 -0.71 -0.66; W -0.45 2.20 0.24; N -0.13 1.16 1.96; W -1.35 -0.47 1.92; W -0.37 -2.41 0.21; W -2.48 0.31 -0.54; W -0.30 0.81 -2.51; W 1.56 -1.60 1.89; W -1.81 -1.55 -2.22; W 1.90 2.12 -1.83; N 0.05 2.95 -1.68"}, "moving_most_across_the_top": "the guest", "at_the_end": {"neighbours": {"W": {"count": 8, "shortest_Å": 2.23, "mean_Å": 2.43}}, "charge_e": 0.76, "volume_Å³": 2.2, "moment_μB": 0.0}, "jump_Å": 3.12, "neighbours_left_behind": 9, "other_atoms_that_moved_over_1_Å": [], "band": [[0.0, 0.0], [0.1, 0.23], [0.2, 0.38], [0.5, 0.63], [1.3, 1.37], [2.2, 1.86], [3.0, 1.46], [3.1, 1.17], [3.1, 0.82]], "other_bands'_tops_eV": ["2.08", "2.21", "2.28", "2.02 (unfinished)", "2.37 (unfinished)"], "moved_with_spin": false, "rise_in_the_cell's_pressure_from_start_to_top_GPa": 0.89}}, {"cell": 2, "solution_energy_eV": {"r²SCAN": 0.22, "PBEsol": 0.24, "RPBE": 0.28}, "barrier_eV": {"r²SCAN": 0.56, "PBEsol": 0.5, "RPBE": 0.48}, "top_over_the_element_eV": {"r²SCAN": 0.78, "PBEsol": 0.74, "RPBE": 0.77}, "end_over_start_eV": {"r²SCAN": 0.24, "PBEsol": 0.15, "RPBE": 0.16}, "log10_of_the_hop's_rate_per_s": {"100 °C": {"r²SCAN": 5.3, "PBEsol": 6.2, "RPBE": 6.4, "spread": 1.1}, "400 °C": {"r²SCAN": 8.9, "PBEsol": 9.4, "RPBE": 9.5, "spread": 0.6}}, "host_settled_by_eV": {"r²SCAN": 0.21}, "in_r²SCAN": {"start's_distance_from_the_void_Å": 0.3, "at_the_start": {"neighbours": {"N": {"count": 3, "shortest_Å": 1.79, "mean_Å": 1.94}, "W": {"count": 9, "shortest_Å": 2.42, "mean_Å": 2.76}}, "charge_e": 0.83, "volume_Å³": 2.4, "moment_μB": 0.0, "atoms_near": "N 1.19 1.31 0.26; N -1.45 1.32 0.26; N -0.34 -1.19 -1.62; W -0.62 -2.34 0.17; W 0.02 2.30 -0.96; W 1.74 0.43 1.95; W -2.21 -0.13 -1.46; W 2.27 -1.54 0.24; N -2.47 -1.51 0.21; W -2.28 0.28 1.82; W 2.46 0.84 -1.42; W 0.27 -1.62 2.50; W 0.01 0.36 -2.99; N 1.25 -3.07 -0.66; W 1.48 -2.00 -2.48"}, "host_atoms_displaced_over_1_Å_at_the_start": {"W": 1}, "rise_in_the_cell's_pressure_on_insertion_GPa": 1.57, "estimated_change_at_a_relaxed_volume_eV": {"solution_energy": -0.09, "barrier": -0.02}, "at_the_top": {"neighbours": {"N": {"count": 1, "shortest_Å": 1.96, "mean_Å": 1.96}, "W": {"count": 8, "shortest_Å": 2.32, "mean_Å": 2.73}}, "charge_e": 0.81, "volume_Å³": 2.7, "moment_μB": 0.0}, "moving_most_across_the_top": "the guest", "at_the_end": {"neighbours": {"W": {"count": 9, "shortest_Å": 2.36, "mean_Å": 2.63}}, "charge_e": 0.78, "volume_Å³": 2.5, "moment_μB": 0.0}, "jump_Å": 3.25, "neighbours_left_behind": 9, "other_atoms_that_moved_over_1_Å": [], "band": [[0.0, 0.0], [0.3, 0.02], [0.7, 0.09], [1.2, 0.24], [1.8, 0.44], [2.2, 0.55], [2.8, 0.44], [3.2, 0.28]], "other_bands'_tops_eV": ["0.55", "0.55", "1.80 (unfinished)", "1.98 (unfinished)"], "moved_with_spin": false, "rise_in_the_cell's_pressure_from_start_to_top_GPa": 0.25}}, {"cell": 3, "barrier_eV": {"PBEsol": 1.01, "RPBE": 0.93}, "end_over_start_eV": {"PBEsol": 0.83}, "log10_of_the_hop's_rate_per_s": {"100 °C": {"r²SCAN": -0.5, "PBEsol": -0.7, "RPBE": 0.3, "spread": 1.0}, "400 °C": {"r²SCAN": 5.7, "PBEsol": 5.6, "RPBE": 6.2, "spread": 0.6}}, "host_settled_by_eV": {"r²SCAN": 0.29}, "in_r²SCAN": {"start's_distance_from_the_void_Å": 0.6, "at_the_start": {"neighbours": {"N": {"count": 5, "shortest_Å": 1.94, "mean_Å": 2.13}, "W": {"count": 10, "shortest_Å": 2.73, "mean_Å": 2.99}}, "charge_e": 0.88, "volume_Å³": 2.7, "moment_μB": 0.0}, "host_atoms_displaced_over_1_Å_at_the_start": {"W": 2}, "rise_in_the_cell's_pressure_on_insertion_GPa": 0.7, "estimated_change_at_a_relaxed_volume_eV": {"solution_energy": -0.01, "barrier": -0.01}, "at_the_top": {"neighbours": {"N": {"count": 3, "shortest_Å": 1.8, "mean_Å": 1.93}, "W": {"count": 7, "shortest_Å": 2.42, "mean_Å": 2.8}}, "charge_e": 0.85, "volume_Å³": 2.6, "moment_μB": 0.0}, "moving_most_across_the_top": "the guest", "at_the_end": {"neighbours": {"N": {"count": 3, "shortest_Å": 1.88, "mean_Å": 2.07}, "W": {"count": 8, "shortest_Å": 2.5, "mean_Å": 2.74}}, "charge_e": 0.83, "volume_Å³": 2.6, "moment_μB": 0.0}, "jump_Å": 2.28, "neighbours_left_behind": 9, "other_atoms_that_moved_over_1_Å": [], "band": [[0.0, 0.0], [0.4, 0.13], [0.8, 0.45], [1.2, 0.88], [1.6, 1.03], [2.0, 0.96], [2.3, 0.89]], "other_bands'_tops_eV": ["1.03", "2.28 (unfinished)", "3.46 (unfinished)"], "moved_with_spin": false, "rise_in_the_cell's_pressure_from_start_to_top_GPa": 0.44}}, {"cell": 3, "solution_energy_eV": {"r²SCAN": -0.45, "PBEsol": -0.72, "RPBE": -0.39}, "barrier_eV": {"PBEsol": 2.32, "RPBE": 2.25}, "top_over_the_element_eV": {"r²SCAN": 1.98, "PBEsol": 1.6, "RPBE": 1.86}, "end_over_start_eV": {"r²SCAN": 2.33, "PBEsol": 2.11, "RPBE": 2.09}, "log10_of_the_hop's_rate_per_s": {"100 °C": {"r²SCAN": -19.9, "PBEsol": -18.4, "RPBE": -17.5, "spread": 2.4}, "400 °C": {"r²SCAN": -5.0, "PBEsol": -4.2, "RPBE": -3.7, "spread": 1.3}}, "in_r²SCAN": {"start's_distance_from_the_void_Å": 0.7, "at_the_start": {"neighbours": {"N": {"count": 1, "shortest_Å": 1.89, "mean_Å": 1.89}, "W": {"count": 10, "shortest_Å": 2.52, "mean_Å": 2.73}}, "charge_e": 0.81, "volume_Å³": 2.6, "moment_μB": 0.0, "atoms_near": "N 1.37 -0.06 1.30; W -1.99 -1.44 0.57; W 1.38 -1.99 0.76; W -0.78 0.81 -2.32; W -0.84 2.48 -0.07; W 1.64 1.79 -1.07; W 1.03 1.86 1.70; W -1.61 0.81 2.10; W -0.59 -2.28 -1.54; W 1.46 -1.01 -2.34; W -2.99 0.86 -0.67; N 2.96 0.11 -1.20; W 3.34 0.25 0.89; W -0.83 -1.83 2.96; N -0.30 -0.04 3.58"}, "host_atoms_displaced_over_1_Å_at_the_start": {"N": 1}, "rise_in_the_cell's_pressure_on_insertion_GPa": 0.9, "estimated_change_at_a_relaxed_volume_eV": {"solution_energy": -0.01, "barrier": -0.02}, "at_the_top": {"neighbours": {"N": {"count": 1, "shortest_Å": 1.8, "mean_Å": 1.8}, "W": {"count": 9, "shortest_Å": 2.38, "mean_Å": 2.86}}, "charge_e": 0.83, "volume_Å³": 2.8, "moment_μB": 0.0}, "moving_most_across_the_top": "the guest", "at_the_end": {"neighbours": {"N": {"count": 1, "shortest_Å": 1.92, "mean_Å": 1.92}, "W": {"count": 10, "shortest_Å": 2.39, "mean_Å": 2.79}}, "charge_e": 0.82, "volume_Å³": 2.7, "moment_μB": 0.0}, "jump_Å": 2.42, "neighbours_left_behind": 6, "other_atoms_that_moved_over_1_Å": ["W 2.1"], "band": [[0.0, 0.0], [0.0, 0.09], [0.1, 0.15], [0.3, 1.0], [0.4, 1.87], [0.9, 2.31], [1.5, 2.6], [1.9], [2.1, 2.61], [2.4, 2.53]], "other_bands'_tops_eV": ["2.98 (unfinished)", "3.71 (unfinished)", "3.89 (unfinished)", "4.30 (unfinished)"], "moved_with_spin": false, "rise_in_the_cell's_pressure_from_start_to_top_GPa": 0.48}}], "run_times": ["a search for paths on the learned potential PET-MAD-S 1.6 (101 atoms): 6,122 s on 16 vCPUs (AMD EPYC).", "r²SCAN relaxations and elastic bands in our DFT code, for a guest in a void, 15 runs (101 atoms): 24 to 79 s each on one H100.", "searches for saddles and their ends with a learned potential, and not DFT, 7 runs (101 atoms): 26 to 121 s each on one shared H100.", "searches for lower electronic states, and single points in r²SCAN, PBEsol and RPBE, in our DFT code, 8 runs (100 to 101 atoms): 29 to 98 s each on one H100.", "a search for paths on the learned potential PET-MAD-S 1.6 (101 atoms): 1,315 s on 4 vCPUs (AMD EPYC).", "r²SCAN relaxation of an element's crystal in our DFT code (1 atoms): 8 s on 8 vCPUs (AMD EPYC).", "PBEsol relaxation of an element's crystal in our DFT code (1 atoms): 7 s on 8 vCPUs (AMD EPYC).", "RPBE relaxation of an element's crystal in our DFT code (1 atoms): 6 s on 8 vCPUs (AMD EPYC).", "searches for lower electronic states, and single points in r²SCAN, PBEsol and RPBE, in our DFT code, 3 runs (100 atoms): 28 to 32 s each on one H200."]}